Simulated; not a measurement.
{"formula": "Bi(SeO3)Cl", "space_group": "P2_12_12_1", "property": "infrared spectrum", "method": {"name": "r²SCAN, from the harmonic vibrations at Γ and the Born charges", "program": "dft", "known_error": "In our tests of r²SCAN on 200 measured infrared and Raman lines of 41 crystals, half of the frequencies were within 1.6% and nine in ten within 7%, soft ones worst, but no intensity was compared with a measurement."}, "notes": ["By symmetry, the optical modes are 18A, seen in Raman spectra alone; and 17B1 + 17B2 + 17B3, seen in both Raman and infrared spectra.", "Only a few kinds of bond are examined in naming a mode's motion, so it may also stretch others.", "The lines are at their harmonic, transverse frequencies. Stability away from Γ wasn't calculated. Intensities are areas, averaged over directions and for a mole of the formula as it's written. A relative one has the largest as 100, and is null where symmetry forbids the line. Brackets give the direction of the field that is absorbed. Only the main shares of the kinetic energy are given.", "The values leave out spin–orbit coupling.", "The remaining notes are on the crystal's structure and ground state.", "With spin–orbit coupling a gap in r²SCAN is usually too narrow, so it needn't be nearer the real one than the gap without."], "structure": {"cell": {"a": 6.537, "b": 7.998, "c": 8.651}, "sites": [["Bi", "4a", 0.0347, 0.1947, 0.3274], ["Se", "4a", 0.1546, 0.0935, 0.9494], ["Cl", "4a", 0.2477, 0.5175, 0.8553], ["O", "4a", 0.1174, 0.8887, 0.3531], ["O", "4a", 0.1693, 0.8789, 0.9653], ["O", "4a", 0.2346, 0.1549, 0.1286]], "relaxed_in": "r²SCAN", "starting_structure": "a calculated one from the Materials Project"}, "values": {"infrared_active_lines": 51, "strongest_line_cm-1": 705, "its_intensity_km_per_mol": 870, "total_intensity_km_per_mol": 4191, "highest_polar_longitudinal_frequency_cm-1": 809, "lines": [{"frequency_cm-1": 40, "symmetry": "A", "relative_intensity": null, "raman_active": true, "kinetic_energy": "Bi 46%, Se 32%, O 20%"}, {"frequency_cm-1": 41, "symmetry": "A", "relative_intensity": null, "raman_active": true, "kinetic_energy": "Bi 80%"}, {"frequency_cm-1": 56, "symmetry": "A", "relative_intensity": null, "raman_active": true, "kinetic_energy": "Bi 72%, Se 19%"}, {"frequency_cm-1": 58, "symmetry": "B1 (∥ c)", "relative_intensity": 0, "raman_active": true, "kinetic_energy": "Bi 55%, Se 16%, O 15%"}, {"frequency_cm-1": 60, "symmetry": "B2 (∥ b)", "relative_intensity": 8, "raman_active": true, "kinetic_energy": "Bi 73%"}, {"frequency_cm-1": 66, "symmetry": "B2 (∥ b)", "relative_intensity": 7, "raman_active": true, "kinetic_energy": "Bi 81%"}, {"frequency_cm-1": 77, "symmetry": "B2 (∥ b)", "relative_intensity": 7, "raman_active": true, "kinetic_energy": "Bi 35%, Se 25%, O 22%"}, {"frequency_cm-1": 81, "symmetry": "B3 (∥ a)", "relative_intensity": 2, "raman_active": true, "kinetic_energy": "Bi 58%, Se 22%"}, {"frequency_cm-1": 84, "symmetry": "B3 (∥ a)", "relative_intensity": 0, "raman_active": true, "kinetic_energy": "Bi 68%, Cl 20%"}, {"frequency_cm-1": 88, "symmetry": "B1 (∥ c)", "relative_intensity": 0, "raman_active": true, "kinetic_energy": "Bi 42%, Cl 22%, Se 19%"}, {"frequency_cm-1": 89, "symmetry": "A", "relative_intensity": null, "raman_active": true, "kinetic_energy": "Bi 58%, Se 15%"}, {"frequency_cm-1": 95, "symmetry": "A", "relative_intensity": null, "raman_active": true, "kinetic_energy": "Cl 81%"}, {"frequency_cm-1": 96, "symmetry": "B3 (∥ a)", "relative_intensity": 1, "raman_active": true, "kinetic_energy": "Se 45%, O 21%, Bi 20%"}, {"frequency_cm-1": 98, "symmetry": "B2 (∥ b)", "relative_intensity": 10, "raman_active": true, "kinetic_energy": "Cl 75%, Bi 15%"}, {"frequency_cm-1": 100, "symmetry": "B1 (∥ c)", "relative_intensity": 6, "raman_active": true, "kinetic_energy": "Cl 35%, Se 34%, O 17%"}, {"frequency_cm-1": 106, "symmetry": "B1 (∥ c)", "relative_intensity": 6, "raman_active": true, "kinetic_energy": "Cl 37%, Se 28%, Bi 26%"}, {"frequency_cm-1": 109, "symmetry": "A", "relative_intensity": null, "raman_active": true, "kinetic_energy": "O 49%, Se 35%"}, {"frequency_cm-1": 111, "symmetry": "B3 (∥ a)", "relative_intensity": 2, "raman_active": true, "kinetic_energy": "Cl 51%, Bi 16%, Se 16%"}, {"frequency_cm-1": 122, "symmetry": "B2 (∥ b)", "relative_intensity": 19, "raman_active": true, "kinetic_energy": "Se 34%, Cl 30%, O 23%"}, {"frequency_cm-1": 124, "symmetry": "B2 (∥ b)", "relative_intensity": 0, "raman_active": true, "kinetic_energy": "Se 39%, O 31%, Cl 24%"}, {"frequency_cm-1": 126, "symmetry": "B1 (∥ c)", "relative_intensity": 4, "raman_active": true, "kinetic_energy": "Bi 41%, Se 35%, O 21%"}, {"frequency_cm-1": 126, "symmetry": "B3 (∥ a)", "relative_intensity": 5, "raman_active": true, "kinetic_energy": "O 38%, Se 30%, Cl 21%"}, {"frequency_cm-1": 129, "symmetry": "A", "relative_intensity": null, "raman_active": true, "kinetic_energy": "Cl 37%, O 33%, Bi 16%"}, {"frequency_cm-1": 141, "symmetry": "A", "relative_intensity": null, "raman_active": true, "kinetic_energy": "Cl 38%, Se 31%, O 27%"}, {"frequency_cm-1": 149, "symmetry": "B3 (∥ a)", "relative_intensity": 0, "raman_active": true, "kinetic_energy": "Bi 31%, Cl 27%, O 22%"}, {"frequency_cm-1": 149, "symmetry": "B2 (∥ b)", "relative_intensity": 0, "raman_active": true, "kinetic_energy": "O 56%, Se 30%", "motion": "turns SeO₃ groups"}, {"frequency_cm-1": 152, "symmetry": "B3 (∥ a)", "relative_intensity": 5, "raman_active": true, "kinetic_energy": "O 60%, Cl 20%", "motion": "turns SeO₃ groups"}, {"frequency_cm-1": 155, "symmetry": "B1 (∥ c)", "relative_intensity": 0, "raman_active": true, "kinetic_energy": "O 51%, Cl 23%, Se 16%"}, {"frequency_cm-1": 158, "symmetry": "B2 (∥ b)", "relative_intensity": 3, "raman_active": true, "kinetic_energy": "Cl 43%, O 39%"}, {"frequency_cm-1": 160, "symmetry": "B1 (∥ c)", "relative_intensity": 8, "raman_active": true, "kinetic_energy": "Cl 68%, O 23%"}, {"frequency_cm-1": 162, "symmetry": "A", "relative_intensity": null, "raman_active": true, "kinetic_energy": "O 36%, Se 31%, Cl 27%"}, {"frequency_cm-1": 180, "symmetry": "B3 (∥ a)", "relative_intensity": 2, "raman_active": true, "kinetic_energy": "Cl 51%, Se 24%"}, {"frequency_cm-1": 191, "symmetry": "B1 (∥ c)", "relative_intensity": 1, "raman_active": true, "kinetic_energy": "O 45%, Se 22%, Bi 22%"}, {"frequency_cm-1": 194, "symmetry": "A", "relative_intensity": null, "raman_active": true, "kinetic_energy": "Cl 72%, Se 16%"}, {"frequency_cm-1": 201, "symmetry": "B2 (∥ b)", "relative_intensity": 3, "raman_active": true, "kinetic_energy": "Cl 66%, O 24%"}, {"frequency_cm-1": 206, "symmetry": "B3 (∥ a)", "relative_intensity": 2, "raman_active": true, "kinetic_energy": "Cl 66%, Se 15%"}, {"frequency_cm-1": 216, "symmetry": "B1 (∥ c)", "relative_intensity": 3, "raman_active": true, "kinetic_energy": "Cl 64%, Se 17%"}, {"frequency_cm-1": 231, "symmetry": "B1 (∥ c)", "relative_intensity": 22, "raman_active": true, "kinetic_energy": "O 81%", "motion": "turns SeO₃ groups"}, {"frequency_cm-1": 231, "symmetry": "B3 (∥ a)", "relative_intensity": 10, "raman_active": true, "kinetic_energy": "O 88%", "motion": "turns SeO₃ groups"}, {"frequency_cm-1": 249, "symmetry": "B2 (∥ b)", "relative_intensity": 0, "raman_active": true, "kinetic_energy": "O 61%, Se 24%"}, {"frequency_cm-1": 250, "symmetry": "B1 (∥ c)", "relative_intensity": 0, "raman_active": true, "kinetic_energy": "O 88%", "motion": "turns SeO₃ groups"}, {"frequency_cm-1": 252, "symmetry": "A", "relative_intensity": null, "raman_active": true, "kinetic_energy": "O 90%", "motion": "turns SeO₃ groups"}, {"frequency_cm-1": 272, "symmetry": "A", "relative_intensity": null, "raman_active": true, "kinetic_energy": "O 89%", "motion": "turns SeO₃ groups"}, {"frequency_cm-1": 274, "symmetry": "B2 (∥ b)", "relative_intensity": 5, "raman_active": true, "kinetic_energy": "O 93%", "motion": "turns SeO₃ groups"}, {"frequency_cm-1": 278, "symmetry": "B3 (∥ a)", "relative_intensity": 4, "raman_active": true, "kinetic_energy": "O 90%", "motion": "turns SeO₃ groups"}, {"frequency_cm-1": 346, "symmetry": "B3 (∥ a)", "relative_intensity": 2, "raman_active": true, "kinetic_energy": "O 90%", "motion": "bends SeO₃ groups"}, {"frequency_cm-1": 348, "symmetry": "B1 (∥ c)", "relative_intensity": 14, "raman_active": true, "kinetic_energy": "O 86%", "motion": "bends SeO₃ groups"}, {"frequency_cm-1": 354, "symmetry": "B2 (∥ b)", "relative_intensity": 8, "raman_active": true, "kinetic_energy": "O 86%", "motion": "bends SeO₃ groups"}, {"frequency_cm-1": 361, "symmetry": "A", "relative_intensity": null, "raman_active": true, "kinetic_energy": "O 90%", "motion": "bends SeO₃ groups"}, {"frequency_cm-1": 436, "symmetry": "A", "relative_intensity": null, "raman_active": true, "kinetic_energy": "O 89%", "motion": "bends SeO₃ groups"}, {"frequency_cm-1": 450, "symmetry": "B2 (∥ b)", "relative_intensity": 5, "raman_active": true, "kinetic_energy": "O 93%", "motion": "bends SeO₃ groups"}, {"frequency_cm-1": 456, "symmetry": "B3 (∥ a)", "relative_intensity": 1, "raman_active": true, "kinetic_energy": "O 86%", "motion": "bends SeO₃ groups"}, {"frequency_cm-1": 458, "symmetry": "A", "relative_intensity": null, "raman_active": true, "kinetic_energy": "O 79%, Se 20%", "motion": "bends SeO₃ groups"}, {"frequency_cm-1": 461, "symmetry": "B1 (∥ c)", "relative_intensity": 5, "raman_active": true, "kinetic_energy": "O 85%", "motion": "bends SeO₃ groups"}, {"frequency_cm-1": 477, "symmetry": "B1 (∥ c)", "relative_intensity": 24, "raman_active": true, "kinetic_energy": "O 79%, Se 20%", "motion": "bends SeO₃ groups"}, {"frequency_cm-1": 478, "symmetry": "B3 (∥ a)", "relative_intensity": 38, "raman_active": true, "kinetic_energy": "O 80%, Se 19%", "motion": "bends SeO₃ groups"}, {"frequency_cm-1": 482, "symmetry": "B2 (∥ b)", "relative_intensity": 16, "raman_active": true, "kinetic_energy": "O 83%, Se 15%", "motion": "bends SeO₃ groups"}, {"frequency_cm-1": 643, "symmetry": "A", "relative_intensity": null, "raman_active": true, "kinetic_energy": "O 81%, Se 18%", "motion": "stretches Se–O antisymmetrically"}, {"frequency_cm-1": 646, "symmetry": "B2 (∥ b)", "relative_intensity": 73, "raman_active": true, "kinetic_energy": "O 82%, Se 18%", "motion": "stretches Se–O antisymmetrically"}, {"frequency_cm-1": 658, "symmetry": "B1 (∥ c)", "relative_intensity": 4, "raman_active": true, "kinetic_energy": "O 83%, Se 17%", "motion": "stretches Se–O antisymmetrically"}, {"frequency_cm-1": 673, "symmetry": "B3 (∥ a)", "relative_intensity": 25, "raman_active": true, "kinetic_energy": "O 83%, Se 17%", "motion": "stretches Se–O antisymmetrically"}, {"frequency_cm-1": 674, "symmetry": "A", "relative_intensity": null, "raman_active": true, "kinetic_energy": "O 84%, Se 16%", "motion": "stretches Se–O antisymmetrically"}, {"frequency_cm-1": 705, "symmetry": "B1 (∥ c)", "relative_intensity": 100, "raman_active": true, "kinetic_energy": "O 86%", "motion": "stretches Se–O antisymmetrically"}, {"frequency_cm-1": 714, "symmetry": "B3 (∥ a)", "relative_intensity": 7, "raman_active": true, "kinetic_energy": "O 83%, Se 17%", "motion": "stretches Se–O antisymmetrically"}, {"frequency_cm-1": 735, "symmetry": "B2 (∥ b)", "relative_intensity": 1, "raman_active": true, "kinetic_energy": "O 82%, Se 17%", "motion": "stretches Se–O antisymmetrically"}, {"frequency_cm-1": 796, "symmetry": "B1 (∥ c)", "relative_intensity": 5, "raman_active": true, "kinetic_energy": "O 91%", "motion": "stretches Se–O symmetrically"}, {"frequency_cm-1": 800, "symmetry": "B2 (∥ b)", "relative_intensity": 0, "raman_active": true, "kinetic_energy": "O 91%", "motion": "stretches Se–O symmetrically"}, {"frequency_cm-1": 803, "symmetry": "A", "relative_intensity": null, "raman_active": true, "kinetic_energy": "O 91%", "motion": "stretches Se–O symmetrically"}, {"frequency_cm-1": 805, "symmetry": "B3 (∥ a)", "relative_intensity": 4, "raman_active": true, "kinetic_energy": "O 91%", "motion": "stretches Se–O symmetrically"}]}, "ground_state": {"method": "r²SCAN", "program": "dft", "energy_above_hull_meV_per_atom": 0, "magnetic_order": "none"}, "notes_on_the_results": {"notes": ["The Born charges, as means over directions and each element's atoms, are 4.77 for Bi, 2.91 for Se, −1.52 for Cl and −2.05 for O. A line's dipole needn't follow from the mean Born charges, since their principal values run from 3.58 to 5.90 for Bi, from 1.71 to 4.10 for Se, from −2.26 to −0.82 for Cl and from −4.04 to −0.58 for O.", "The remaining notes are on the crystal's structure and ground state.", "Without spin–orbit coupling, a wide gap in r²SCAN of an oxide of Bi is typically within about 10% of the measured edge of absorption."]}, "run_times": {"this_property": ["r²SCAN DFPT Γ-point phonons, permittivity and Born charges with their ground state (24 atoms, 24 k-points, further k-points of its own for the field's response): 71 s on 16 vCPUs (AMD EPYC)."]}}